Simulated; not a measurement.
{"property": "binding energies and charge levels of a defect pair", "host": "α-quartz SiO₂", "formula": "SiO2", "space_group": "P3_221", "defect": "C on a site of O next to F on a site of O", "symbol": "C_O–F_O", "method": "The defects' values and the gaps are calculated by DFT, and not measured. The main ones are the hybrid HSE06's, with PBE0's and r²SCAN's beside them where those were obtained. The program is the DFT code, a plane-wave PAW code, at 420 eV, with one mean-value k-point in each supercell. In every functional the cell is held at r²SCAN's lattice, and the host's sites and the distances between them are r²SCAN's. At each charge r²SCAN relaxed many starts in the small cell (sites, bonds made or broken, spins and random moves), and the best of those in the main cell. HSE06 then relaxed the best few at the charges that might be stable, with further starts where a carrier might settle on one atom. PBE0, whose gap is wider, relaxed HSE06's lowest states again. Charged cells have Kumagai and Oba's correction (Phys. Rev. B 89, 195205), by our own code, with the static permittivity. Band edges are the perfect crystal's in the same functional, a hybrid's from a coarse mesh plus r²SCAN's change to a fine one, and they aren't shifted to the measured gap. As a check of the size, r²SCAN's lowest structures were relaxed again in the large cell. There is no spin–orbit coupling, dispersion term or vibrational energy. Each run's spin is collinear and fixed. Open shells with no net spin were tried only on dangling bonds in a covalent crystal, or where some moments had turned over by themselves. Holes on separate anions were mostly tried only with parallel spins, so their net spin is undecided.", "known_error": "Against 60 measured levels of pairs, most of them in Si and none a deep one in an oxide, this method's HSE06 missed by 0.09 eV on average and by at most 0.42, so close levels or spins may be in the wrong order, and 14 of the 60 came out metastable or at or beyond a band's edge. Against 18 measured binding energies HSE06 missed by 0.21 eV on average and by at most 0.74, nearly always binding too strongly. Other functionals' values weren't checked against measurements. Levels in wide-gap oxides and nitrides are probably less sure, since they move with the share of exact exchange. The large cell moved about 95% of r²SCAN's levels and bindings by 0.09 eV or less, though it tends to move a layered host's further. Searching 61 defects again, with three times the random moves, found a lower state in HSE06 for 5 of them, by 0.2 to 0.5 eV, and at 7 of 183 stable charges.", "definitions": "The two parts are nearest neighbours of their kinds of site, except where an atom has left its site and joins them, and an interstitial lies beside its partner or on an atom beside it. A binding energy is the separate parts' energy less the pair's, so it's positive where they attract. At a fixed charge the parts share it in the cheapest way that their counted states allow, which may leave a hole (h⁺) or an electron (e⁻) to the crystal. At a given Fermi level each has its own stable charge, and electrons come and go at that level. A neutral defect is the lowest of its neutral state and its charged ones with their carriers given to the crystal, at the band's edge or self-trapped. Each charge has the lowest sites, shape and spin that were found for it, so a level may join states on unlike sites. Levels are thermodynamic. Stable charges, structures and unlabelled values are HSE06's. A level at or just beyond an edge is of a localised state, and may lie inside the real gap, above all where HSE06's is too narrow. Another functional's values are for the same charges, from its own valence band, and may lie outside its own gap. They're left out where no such state was obtained in it, or its lowest isn't counted. A state isn't counted if a carrier has over 30% of its weight spread on the far half of the atoms, so shallow, hydrogen-like levels are missing, and such a donor or acceptor shows as charged across the gap. Nor is one in which the host breaks down at an extreme charge, by joining its anions with more holes than the parts bring or by further atoms leaving their sites, though most that have a milder charge's shape do count, as do most pairs with v_O at +2. Such states weren't searched in full. A state's energy is its cell's less the perfect cell's, with its electrons exchanged at the valence band's top and no reservoir for its atoms. Its nearest atoms are in Å from its middle. An atom's moment is the spin in its share of the cell, which can be a neighbour's dangling bond's. A small v is a vacancy.", "notes_with_values_in_HSE06_unless_they_name_another_method": ["Some of these results are doubtful; see the notes after them."], "band_gap_eV": {"HSE06": 7.78, "PBE0": 8.55, "r2SCAN": 6.6}, "binding_energies": {"at_fixed_charge": [{"reaction": "C_O(+2) + F_O(+1) → C_O–F_O(+3)", "binding_eV": {"HSE06": -1.23, "PBE0": -1.23, "r2SCAN": -1.23, "r2SCAN_in_the_large_cell": -1.4}}, {"reaction": "C_O(0) + F_O(+1) → C_O–F_O(+1)", "binding_eV": {"HSE06": 0.58, "PBE0": 0.57, "r2SCAN": 0.57, "r2SCAN_in_the_large_cell": 0.54}}, {"reaction": "C_O(-1) + F_O(+1) → C_O–F_O(0)", "binding_eV": {"HSE06": 4.23, "PBE0": 4.23, "r2SCAN": 4.16, "r2SCAN_in_the_large_cell": 4.18}}, {"reaction": "C_O(0) + F_O(-1) → C_O–F_O(-1)", "binding_eV": {"HSE06": 5.04, "PBE0": 5.03, "r2SCAN": 4.91, "r2SCAN_in_the_large_cell": 4.92}}], "by_fermi_level_in_HSE06": [{"fermi_level": "the valence band's top", "reaction": "C_O(+2) + F_O(+1) → C_O–F_O(+3)", "doubt": "Undecided, since in HSE06 it would move by -2.0 eV with the rearranged states that aren't counted.", "binding_eV": {"HSE06": -1.23}}, {"fermi_level": "mid-gap", "reaction": "C_O(0) + F_O(+1) + e⁻ → C_O–F_O(0)", "binding_eV": {"HSE06": 3.01}}, {"fermi_level": "the conduction band's bottom", "reaction": "C_O(-2) + F_O(-1) → C_O–F_O(-1) + 2 e⁻", "binding_eV": {"HSE06": 0.26}}], "between_neutral_defects_in_HSE06": {"binding_eV": {"HSE06": 4.58}, "with_their_carriers_in_the_crystal": []}}, "stable_charges_in_HSE06": [3, 1, 0, -1], "charge_transition_levels": [{"transition": "(+3/+1)", "above_valence_band_eV": {"HSE06": 1.05, "PBE0": 1.45, "r2SCAN": 0.09, "r2SCAN_in_the_large_cell": 0.03}, "below_conduction_band_in_HSE06_eV": 6.73}, {"transition": "(+1/0)", "above_valence_band_eV": {"HSE06": 1.46, "PBE0": 1.85, "r2SCAN": 0.65, "r2SCAN_in_the_large_cell": 0.61}, "below_conduction_band_in_HSE06_eV": 6.32}, {"transition": "(0/-1)", "above_valence_band_eV": {"HSE06": 4.44, "PBE0": 4.84, "r2SCAN": 3.64, "r2SCAN_in_the_large_cell": 3.62}, "below_conduction_band_in_HSE06_eV": 3.34}], "levels_of_metastable_charges_between": [{"transition": "(+3/+2)", "above_valence_band_eV": {"HSE06": 1.2, "r2SCAN": 0.3}, "below_conduction_band_in_HSE06_eV": 6.59}, {"transition": "(+2/+1)", "above_valence_band_eV": {"HSE06": 0.91, "r2SCAN": -0.11}, "below_conduction_band_in_HSE06_eV": 6.87}], "parts_alone": {"C_O": {"stable_charges_in_HSE06": [2, 0, -1, -2], "charge_transition_levels": [{"transition": "(+2/0)", "above_valence_band_eV": {"HSE06": 1.96, "PBE0": 2.35, "r2SCAN": 0.99, "r2SCAN_in_the_large_cell": 1.0}, "below_conduction_band_in_HSE06_eV": 5.82}, {"transition": "(0/-1)", "above_valence_band_eV": {"HSE06": 5.11, "PBE0": 5.51, "r2SCAN": 4.23, "r2SCAN_in_the_large_cell": 4.25}, "below_conduction_band_in_HSE06_eV": 2.68}, {"transition": "(-1/-2)", "above_valence_band_eV": {"HSE06": 5.67, "PBE0": 6.07, "r2SCAN": 4.89, "r2SCAN_in_the_large_cell": 4.83}, "below_conduction_band_in_HSE06_eV": 2.11}], "levels_of_metastable_charges_between": [{"transition": "(+2/+1)", "above_valence_band_eV": {"HSE06": 2.23, "PBE0": 2.62, "r2SCAN": 1.33, "r2SCAN_in_the_large_cell": 1.32}, "below_conduction_band_in_HSE06_eV": 5.55}, {"transition": "(+1/0)", "above_valence_band_eV": {"HSE06": 1.69, "PBE0": 2.08, "r2SCAN": 0.66, "r2SCAN_in_the_large_cell": 0.67}, "below_conduction_band_in_HSE06_eV": 6.1}]}, "F_O": {"stable_charges_in_HSE06": [1, -1], "charge_transition_levels": [{"transition": "(+1/-1)", "above_valence_band_eV": {"HSE06": 5.18, "PBE0": 5.58, "r2SCAN": 4.31, "r2SCAN_in_the_large_cell": 4.31}, "below_conduction_band_in_HSE06_eV": 2.6}], "levels_of_metastable_charges_between": [{"transition": "(+1/0)", "above_valence_band_eV": {"HSE06": 5.45, "PBE0": 5.85, "r2SCAN": 4.51, "r2SCAN_in_the_large_cell": 4.53}, "below_conduction_band_in_HSE06_eV": 2.33}, {"transition": "(0/-1)", "above_valence_band_eV": {"HSE06": 4.91, "PBE0": 5.3, "r2SCAN": 4.1, "r2SCAN_in_the_large_cell": 4.08}, "below_conduction_band_in_HSE06_eV": 2.88}]}}, "states": [{"method": "HSE06", "charge": 5, "stable_for_fermi_levels_eV": null, "net_spin_μB": 0, "structure": "One Si lies between the sites, with 3 O at 1.56 to 1.77 Å and 1 C at 1.94 Å. One Si lies between the sites, with 4 O at 1.57 to 1.91 Å, 1 F at 1.58 Å and 1 Si at 2.63 Å. One O lies 0.90 Å from a 4-fold site of Si, with 1 C at 1.27 Å, 1 Si at 1.83 Å and 1 O at 2.20 Å. One F lies between the sites, with 1 Si at 1.58 Å. One C lies 0.88 Å from a 4-fold site of Si, with 2 O at 1.27 to 1.28 Å and 1 Si at 1.94 Å. A 2-fold site of O is empty, 3.30 Å from the Si, 2.73 Å from the Si and 1.02 Å from the O. A 2-fold site of O is empty, 3.18 Å from the Si, 3.17 Å from the Si and 3.56 Å from the O. A 4-fold site of Si is empty, 1.58 Å from the Si, 3.10 Å from the Si and 2.89 Å from the O. A 2-fold site of O is empty, 1.84 Å from the Si, 1.93 Å from the Si and 1.72 Å from the O.", "energy_eV": {"HSE06": 76.616}, "of_which_Kumagai_Oba_correction_eV": 7.923}, {"method": "HSE06", "charge": 4, "stable_for_fermi_levels_eV": null, "net_spin_μB": 1, "structure": "One Si lies between the sites, with 3 O at 1.55 to 1.78 Å and 1 C at 1.94 Å. One Si lies between the sites, with 1 F at 1.58 Å and 3 O at 1.58 to 1.73 Å. One F lies between the sites, with 1 Si at 1.58 Å. One C lies 0.98 Å from a 4-fold site of Si, with 1 O at 1.21 Å and 1 Si at 1.94 Å. A 2-fold site of O is empty, 3.26 Å from the Si, 3.32 Å from the Si and 1.89 Å from the F. A 4-fold site of Si is empty, 1.66 Å from the Si, 3.14 Å from the Si and 1.78 Å from the F. A 2-fold site of O is empty, 1.88 Å from the Si, 1.99 Å from the Si and 1.23 Å from the F. Its largest moments, in μB, are 0.63 on C and 0.10 on O.", "energy_eV": {"HSE06": 76.99}, "of_which_Kumagai_Oba_correction_eV": 5.153}, {"method": "HSE06", "charge": 3, "stable_for_fermi_levels_eV": [0.0, 1.05], "net_spin_μB": 0, "structure": "One Si lies between the sites, with 3 O at 1.56 to 1.79 Å and 1 C at 1.91 Å. One Si lies between the sites, with 3 O at 1.56 to 1.78 Å and 1 C at 1.97 Å. One F lies on a 2-fold site of O, with 1 Si at 1.59 Å. One C lies about midway between a 2-fold site of O and a 4-fold site of Si, both empty, with 1 O at 1.27 Å and 2 Si at 1.91 to 1.97 Å. A 4-fold site of Si is empty, 1.47 Å from the Si, 3.27 Å from the Si and 1.66 Å from the F.", "energy_eV": {"HSE06": 76.144}, "of_which_Kumagai_Oba_correction_eV": 3.034, "nearest_atoms": ["Si 0.86 -1.31 0.43", "Si 0.06 2.19 0.52", "F -1.27 -0.39 -1.66", "C 0.60 0.42 1.20", "O 1.23 0.58 2.28", "O 1.56 -1.17 -0.96", "O -0.39 2.89 1.84", "O -0.42 -2.20 0.54", "O 1.53 2.26 -0.06", "Si -2.70 -0.69 -2.31", "O -0.92 2.96 -0.75", "O 2.09 -1.71 1.66"], "next_state_found": {"method": "HSE06", "higher_by_eV": {"HSE06": 0.12}, "net_spin_μB": 0, "structure": "One Si lies between the sites, with 3 O at 1.58 to 1.76 Å and 1 C at 1.95 Å. One Si lies between the sites, with 3 O at 1.57 to 1.83 Å and 1 C at 2.02 Å. One F lies on a 2-fold site of O, with 1 Si at 1.57 Å. One C lies 0.88 Å from a 2-fold site of O, with 1 O at 1.25 Å and 2 Si at 1.95 to 2.02 Å. A 4-fold site of Si is empty, 3.12 Å from the Si, 1.31 Å from the Si and 3.85 Å from the F. A 4-fold site of Si is empty, 1.54 Å from the Si, 2.89 Å from the Si and 1.59 Å from the F. The two empty sites are 3.06 Å apart."}}, {"method": "HSE06", "charge": 2, "stable_for_fermi_levels_eV": null, "net_spin_μB": 1, "structure": "One Si lies between the sites, with 3 O at 1.58 to 1.82 Å and 1 C at 1.83 Å. One Si lies between the sites, with 3 O at 1.57 to 1.89 Å and 1 C at 1.88 Å. One F lies on a 2-fold site of O, with 1 Si at 1.59 Å. One C lies 0.82 Å from a 2-fold site of O, with 1 O at 1.39 Å and 2 Si at 1.83 to 1.88 Å. A 4-fold site of Si is empty, 2.76 Å from the Si, 1.24 Å from the Si and 4.03 Å from the F. A 4-fold site of Si is empty, 1.42 Å from the Si, 3.18 Å from the Si and 1.66 Å from the F. The two empty sites are 3.06 Å apart. Its largest moments, in μB, are 0.73 on C and 0.15 on O.", "energy_eV": {"HSE06": 77.341}, "of_which_Kumagai_Oba_correction_eV": 1.321}, {"method": "HSE06", "charge": 1, "stable_for_fermi_levels_eV": [1.05, 1.46], "net_spin_μB": 0, "structure": "One Si lies between the sites, with 3 O at 1.59 to 1.61 Å and 1 C at 1.95 Å. One C lies 0.42 Å from a 2-fold site of O, with 3 Si at 1.88 to 1.95 Å. One F lies on a 2-fold site of O, with 1 Si at 1.58 Å. A 4-fold site of Si is empty, 1.25 Å from the Si, 3.20 Å from the C and 1.70 Å from the F.", "energy_eV": {"HSE06": 78.25}, "of_which_Kumagai_Oba_correction_eV": 0.337, "nearest_atoms": ["Si -0.01 -0.38 -0.42", "C -0.36 -1.81 -1.70", "F 0.23 1.68 1.67", "Si 1.17 2.79 2.28", "O -0.45 -1.03 0.96", "O 1.53 0.00 -0.46", "O -0.93 0.84 -0.91", "Si 0.22 -3.55 -1.30", "Si -1.49 -1.39 -3.17"], "next_state_found": {"method": "HSE06", "higher_by_eV": {"HSE06": 0.5}, "net_spin_μB": 2, "structure": "One F lies on a 2-fold site of O, with 2 Si at 1.72 to 1.77 Å. One C lies on a 2-fold site of O, with 2 Si at 1.77 to 1.81 Å. Those two atoms are 2.74 Å apart. Its largest moments, in μB, are 1.68 on C."}}, {"method": "HSE06", "charge": 0, "stable_for_fermi_levels_eV": [1.46, 4.44], "net_spin_μB": 1, "structure": "One Si lies between the sites, with 3 O at 1.61 to 1.63 Å and 1 C at 1.86 Å. One C lies 0.42 Å from a 2-fold site of O, with 3 Si at 1.83 to 1.86 Å. One F lies on a 2-fold site of O, with 1 Si at 1.57 Å. A 4-fold site of Si is empty, 1.34 Å from the Si, 3.19 Å from the C and 1.74 Å from the F. Its largest moments, in μB, are 0.81 on C.", "energy_eV": {"HSE06": 79.711}, "of_which_Kumagai_Oba_correction_eV": 0, "nearest_atoms": ["Si -0.01 -0.45 -0.46", "C -0.35 -1.79 -1.71", "F 0.21 1.72 1.71", "Si 1.18 2.81 2.30", "O -0.38 -0.99 1.01", "O 1.53 0.04 -0.42", "O -0.92 0.83 -0.87", "Si 0.16 -3.49 -1.28", "Si -1.39 -1.38 -3.16"], "next_state_found": {"method": "HSE06", "higher_by_eV": {"HSE06": 2.71}, "net_spin_μB": 1, "structure": "One F lies on a 2-fold site of O, with 2 Si at 1.63 to 2.00 Å. One C lies on a 2-fold site of O, with 2 Si at 1.70 to 1.76 Å. Those two atoms are 2.81 Å apart. Its largest moments, in μB, are 0.79 on C."}}, {"method": "HSE06", "charge": -1, "stable_for_fermi_levels_eV": [4.44, 7.78], "net_spin_μB": 0, "structure": "One Si lies between the sites, with 3 O at 1.64 to 1.65 Å and 1 C at 1.77 Å. One C lies 0.44 Å from a 2-fold site of O, with 3 Si at 1.75 to 1.77 Å. One F lies on a 2-fold site of O, with 1 Si at 1.57 Å. A 4-fold site of Si is empty, 1.41 Å from the Si, 3.18 Å from the C and 1.79 Å from the F.", "energy_eV": {"HSE06": 84.153}, "of_which_Kumagai_Oba_correction_eV": 0.361, "nearest_atoms": ["Si 0.00 -0.51 -0.50", "C -0.36 -1.78 -1.68", "F 0.19 1.77 1.73", "Si 1.19 2.83 2.30", "O -0.29 -0.92 1.06", "O 1.55 0.06 -0.39", "O -0.89 0.84 -0.85", "Si 0.14 -3.41 -1.31", "Si -1.32 -1.39 -3.10"]}, {"method": "HSE06", "charge": -3, "stable_for_fermi_levels_eV": null, "net_spin_μB": 0, "structure": "One Si lies between the sites, with 3 O at 1.64 to 1.65 Å and 1 C at 1.77 Å. One C lies 0.39 Å from a 2-fold site of O, with 3 Si at 1.74 to 1.77 Å. One F lies between the sites, with 1 Si at 1.68 Å. A 4-fold site of Si is empty, 1.51 Å from the Si, 3.27 Å from the C and 4.05 Å from the F. A 2-fold site of O is empty, 3.13 Å from the Si, 4.87 Å from the C and 5.41 Å from the F. The two empty sites are 1.62 Å apart.", "energy_eV": {"HSE06": 100.717}, "of_which_Kumagai_Oba_correction_eV": 2.784}], "search": {"charges_tried": [-3, -2, -1, 0, 1, 2, 3, 4, 5], "r2SCAN_relaxations_in_the_small_cell": 596, "r2SCAN_relaxations_in_the_main_cell": 62, "HSE06_relaxations": 35}, "host_crystal": {"lattice": "relaxed in r²SCAN", "primitive_cell_Å": ["4.9208 0.0000 0.0000", "-2.4604 4.2615 0.0000", "0.0000 0.0000 5.4165"], "atoms_Å": ["Si 2.3079 0.0000 3.6110", "Si -1.1539 1.9987 1.8055", "Si 1.3064 2.2628 0.0000", "O -1.0889 3.1153 2.9720", "O 0.3069 1.7608 1.1665", "O 0.7820 3.6469 4.7775", "O 3.2424 0.6146 2.4444", "O 1.3715 1.1462 4.2499", "O 2.7673 2.5007 0.6389"], "static_permittivity_in_r2SCAN_xx_yy_zz": [4.4, 4.4, 4.6], "supercells": {"small": {"atoms": 72, "nearest_image_Å": 10.1}, "main": {"atoms": 144, "nearest_image_Å": 13, "matrix": [[-2, 1, 0], [-2, -3, 0], [2, 1, 2]], "k_point": [0.23, -0.23, -0.25]}, "large": {"atoms": 288, "nearest_image_Å": 16.9}}}, "notes_on_the_results": {"notes_with_values_in_HSE06_unless_they_name_another_method": ["C_O–F_O(+3) has more of the host's atoms off their sites than at -1, so its further carriers may be held by the rearranged host as much as by the defect.", "C_O–F_O(+3) has a charge correction of 3.0 eV, so its energy is less sure.", "C_O–F_O(+3) fits a point charge poorly, so its correction may be off by 0.2 eV, by a rough estimate.", "C_O–F_O(+1) has rearranged so that its parts' sites are 5.22 Å apart, against 2.62 Å for the nearest such sites, so its binding and levels aren't those of a plain pair on nearest sites. One on neighbouring sites was 0.50 eV higher.", "C_O–F_O(0) has rearranged so that its parts' sites are 5.22 Å apart, against 2.62 Å for the nearest such sites, so its binding and levels aren't those of a plain pair on nearest sites. One on neighbouring sites was 2.71 eV higher.", "C_O–F_O(-1) has rearranged so that its parts' sites are 5.22 Å apart, against 2.62 Å for the nearest such sites, so its binding and levels aren't those of a plain pair on nearest sites.", "C_O–F_O(+4) has a state in which atoms of the host have joined or left their sites, which isn't counted, whether the host or a guest holds the further holes. It would lie under the less positive charges for a Fermi level below 0.28 eV.", "C_O–F_O(+5) has a state in which atoms of the host have joined or left their sites, which isn't counted, whether the host or a guest holds the further holes. It would lie under the less positive charges for a Fermi level below 0.23 eV.", "C_O(+3) has a state in which atoms of the host have joined or left their sites, which isn't counted, whether the host or a guest holds the further holes. It would lie under the less positive charges for a Fermi level below 0.35 eV.", "C_O(+4) has a state in which atoms of the host have joined or left their sites, which isn't counted, whether the host or a guest holds the further holes. It would lie under the less positive charges for a Fermi level below 1.23 eV.", "F_O(0) has more of the host's atoms off their sites than at +1, so its further carriers may be held by the rearranged host as much as by the defect."]}, "run_times": ["search of many r²SCAN relaxations, four at a time, in the small cell, 13 runs (72 atoms): 714 to 1,974 s each on 16 vCPUs (AMD EPYC).", "r²SCAN relaxation, in the main cell, 63 runs: 29 to 214 s each on 8 vCPUs (AMD EPYC, Intel Xeon).", "HSE06 band edges, in the primitive cell (9 atoms): 14 s on 32 vCPUs (AMD EPYC).", "r²SCAN band edges, in the primitive cell, 2 runs (9 atoms): 5 to 16 s each on 32 vCPUs (AMD EPYC).", "HSE06 relaxation, in the main cell, 36 runs: 5 to 23 s each on one H100.", "r²SCAN relaxation, in the large cell: 27 s on 32 vCPUs (AMD EPYC).", "r²SCAN relaxation, in the large cell, 4 runs: 5 to 7 s each on one H100.", "PBE0 relaxation, in the main cell, 5 runs: 5 to 7 s each on one H100.", "PBE0 band edges, in the primitive cell (9 atoms): 12 s on 32 vCPUs (AMD EPYC)."]}